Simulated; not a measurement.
{"material": "Fm-3m Ni(111) on Fm-3m Cu(111)", "family": "joints between two conductors", "design": {"substrate": "Cu", "film": "Ni", "fit": 1}, "method": "One abrupt interface between two stoichiometric slabs in vacuum, at 0 K, with the film strained to the substrate. Indices are on the axes of each space group's standard setting. Each crystal was relaxed beforehand in r²SCAN+rVV10 in VASP. The learned potential PET-MAD ranked its faces and endings, and with D3 chose the arrangement, and but for magnetic metals and some other magnets set the film's thinning and inner displacements and each slab's far face, which DFT holds as they are. r²SCAN+rVV10 in our DFT code (PAW, 480 eV, dipole correction) relaxed up to 6 Å on each side of the interface, and the same atoms of each slab alone, for up to three pairs of endings. The values are those of the pair with the highest work of separation less the cost of its two cuts, which is the potential's less what the bare slabs gain in DFT.", "check_against_measurements": {"summary": "The works were compared with published values for 30 pairs. The 6 pairs of solid elements, whose values rest on estimated surface energies, were 0.27 J/m² off (root mean square), but the 24 of a metal on a carbide, nitride or boride, mostly measured as liquid drops and then raised by 28% (the median by which the solid metals' calculated surface energies exceed their liquids' measured surface tensions), were 1.3 J/m² too high on average, and their differences hardly beat predicting none (1.15 against 1.26 J/m²). The work functions of 41 faces, nearly all of elements, were 0.31 eV off, and 0.11 eV too low on average. Works between other compounds, and the distance, are unchecked. About a fifth of the library was added after this comparison: most of its magnets, ordered alloys and semimetals, every crystal of over 24 atoms, and those with Pr, Nd or a noble gas.", "properties": {"work of separation": {"bar": "missed, with an error in a change of 1.18 J/m², against a bar of 0.45 and 1.44 for predicting no change", "least_change_taken_as_resolved": "1.45 J/m²"}, "contact potential": {"bar": "missed, with an error in a change of 0.41 eV, against a bar of 0.30 and 0.82 for predicting no change", "least_change_taken_as_resolved": "0.45 eV"}}}, "warnings": ["Nothing tests how far the two crystals would react in time, or whether this interface could be grown. Other faces, endings or oxygen contents can give very different values."], "substrate": {"formula": "Cu", "space_group": "Fm-3m", "lattice_lengths_A": [3.569, 3.569, 3.569], "face": "(111)", "cells_in_the_ending": 1, "outer_planes_before_relaxing": "Cu, Cu at 2.1 Å", "bare_work_function_eV": 4.93}, "film": {"formula": "Ni", "space_group": "Fm-3m", "lattice_lengths_A": [3.469, 3.469, 3.469], "face": "(111)", "cells_in_the_ending": 1, "outer_planes_before_relaxing": "Ni, Ni at 2.0 Å", "note": "The lattice lengths are the unstrained crystal's, and the bare levels the strained film's.", "bare_work_function_eV": 4.84}, "fit": "1 cell of Ni(111) on 1 of Cu(111), with [01-1] along [10-1], in 5.5 Å² and 12 atoms; the film is strained by +2.9% and +2.9% in the plane and −3.2% along its normal", "values": {"work_of_separation_J_per_m2": 4.22, "shortest_distance_across_A": 2.48, "contact_potential_eV": -0.09}, "standard_errors": {}, "definitions": {"work_of_separation_J_per_m2": "The energy to part the interface into two relaxed slabs, with the film still strained.", "shortest_distance_across_A": "The shortest distance between an atom of the substrate and one of the film.", "contact_potential_eV": "The film's work function less the substrate's, on the bare faces that join."}, "search": ["the learned potential PET-MAD, with D3's dispersion, relaxed 32 placings, and has a work of separation of 4.81 J/m² for this one", "in the search, ferromagnetic Ni kept its bulk's structure throughout"], "other_endings": [], "bonding": "shortest distance across 2.48 Å (Ni–Cu, the film's atom first); contacts within 1.17 times their covalent radii and 0.7 Å of both atoms' shortest: Ni–Cu 54.4 per nm² at 2.48 Å", "structure": {"cell_A": [[2.524, 0.0, 0.0], [-1.262, 2.186, 0.0], [0.0, 0.0, 35.84]], "symbols": "Cu Cu Cu Cu Cu Cu Ni Ni Ni Ni Ni Ni", "substrate_atoms": 6, "positions_from_the_learned_potential_A": [[1.26, 0.72, 6.99], [-0.0, 1.45, 9.02], [0.0, 0.0, 11.05], [1.27, 0.73, 13.09], [0.01, 1.46, 15.12], [-0.0, 0.0, 17.16], [2.52, 0.0, 28.85], [-0.0, 1.46, 26.91], [1.26, 0.73, 24.97], [2.52, 0.0, 23.03], [-0.0, 1.46, 21.09], [1.26, 0.73, 19.15]], "relaxed_positions_A": [[1.26, 0.72, 6.99], [-0.0, 1.45, 9.02], [0.0, 0.0, 11.05], [1.27, 0.73, 13.08], [0.01, 1.46, 15.12], [0.0, 0.0, 17.15], [2.52, 0.0, 28.9], [-0.01, 1.46, 26.96], [1.25, 0.73, 25.02], [2.52, 0.0, 23.05], [-0.0, 1.46, 21.09], [1.26, 0.73, 19.16]], "largest_force_eV_per_A": 0.044}, "run_times": ["structure search with the learned potential PET-MAD and D3 (12 atoms): 65 s on 16 vCPUs (AMD EPYC).", "r²SCAN+rVV10 relaxation of a slab in our DFT code, 3 runs (6 to 12 atoms): 14 to 42 s each on 16 vCPUs (AMD EPYC, Intel Xeon).", "r²SCAN+rVV10 single point of a slab in our DFT code, 3 runs (6 to 12 atoms): 8 to 44 s each on 16 vCPUs (AMD EPYC)."]}